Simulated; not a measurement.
{"formula": "C10H8CoN2O6V2", "space_group": "P-1", "property": "magnetic ground state among collinear orders", "method": {"name": "r²SCAN+rVV10", "program": "dft", "known_error": "On insulators without a U in our tests, it told rightly whether a magnet has a net moment or is an antiferromagnet in 124 of 135, missed measured ordered moments by 0.4 μB on average, and gave an order to 9 of 22 that really have none. Its competing phases and elements may have used any of our builds. Put on one zero, their energies agreed within 0.13 meV per atom in nine of ten, but about one magnetic run in fifty ended in another state."}, "notes": ["The moments are spins alone, and a site's is that within a sphere whose radius is about 0.4 of its atom's shortest bond.", "A label such as N1 counts that element's sites, in the structure's order.", "Without a U, the gap in r²SCAN+rVV10 of a compound with moments on an open d shell can be several times too narrow."], "caution": "Some of these results are doubtful; see the notes after them.", "structure": {"cell": {"a": 8.015, "b": 8.467, "c": 9.915, "alpha": 87.03, "beta": 77.16, "gamma": 75.8}, "sites": [["N", "2i", 0.0154, 0.3492, 0.2532], ["N", "2i", 0.3378, 0.6626, 0.3621], ["H", "2i", 0.022, 0.1118, 0.2117], ["H", "2i", 0.028, 0.5865, 0.2751], ["H", "2i", 0.2266, 0.9024, 0.3224], ["H", "2i", 0.2513, 0.0913, 0.9944], ["H", "2i", 0.2563, 0.5883, 0.0632], ["H", "2i", 0.3074, 0.586, 0.83], ["H", "2i", 0.4437, 0.9141, 0.1017], ["H", "2i", 0.4672, 0.4249, 0.3856], ["Co", "2i", 0.1644, 0.6596, 0.5509], ["V", "2i", 0.2287, 0.2246, 0.5292], ["V", "2i", 0.3772, 0.9095, 0.7028], ["C", "2i", 0.0791, 0.2139, 0.1752], ["C", "2i", 0.0804, 0.479, 0.2104], ["C", "2i", 0.208, 0.2028, 0.0549], ["C", "2i", 0.2083, 0.4793, 0.0912], ["C", "2i", 0.2763, 0.3381, 0.011], ["C", "2i", 0.3319, 0.7972, 0.2836], ["C", "2i", 0.4082, 0.4748, 0.8021], ["C", "2i", 0.412, 0.3355, 0.8836], ["C", "2i", 0.4537, 0.803, 0.1614], ["C", "2i", 0.4663, 0.5301, 0.319], ["O", "2i", 0.0356, 0.1992, 0.5119], ["O", "2i", 0.2134, 0.423, 0.5452], ["O", "2i", 0.2697, 0.8004, 0.6331], ["O", "2i", 0.2834, 0.1224, 0.6799], ["O", "2i", 0.3582, 0.868, 0.8652], ["O", "2i", 0.3929, 0.1416, 0.3833]], "relaxed_in": "r²SCAN+rVV10", "starting_structure": "a measured one from the Crystallography Open Database"}, "values": {"magnetic_order": "antiferromagnetic", "kind_of_order_is_decided_in_this_method": true, "net_moment_μB_per_formula_unit": 0.0, "site_moments_μB": {"N1": [0.03, -0.03], "Co": [2.45, -2.45], "O1": [0.04, -0.04], "O2": [0.04, -0.04], "O3": [0.05, -0.05]}, "list_of_orders": [{"order": "spins opposed in all of the Co–Co pairs at 4.50 Å, none at 5.29 Å, none at 5.86 Å and all at 9.17 Å", "energy_meV_per_magnetic_atom": -9.0}, {"order": "spins opposed in all of the Co–Co pairs at 4.50 Å, all at 5.29 Å, none at 5.86 Å and none at 9.17 Å", "energy_meV_per_magnetic_atom": -8.9}, {"order": "spins opposed in all of the Co–Co pairs at 4.50 Å, none at 5.29 Å, none at 5.86 Å and none at 9.17 Å", "energy_meV_per_magnetic_atom": -8.9}, {"order": "spins opposed in all of the Co–Co pairs at 4.50 Å, none at 5.29 Å, all at 5.86 Å and all at 9.17 Å", "energy_meV_per_magnetic_atom": -8.8}, {"order": "the ground state's order (spins opposed in all of the Co–Co pairs at 4.50 Å, all at 5.29 Å, all at 5.86 Å and all at 9.17 Å)", "energy_meV_per_magnetic_atom": -8.7}, {"order": "parallel spins", "energy_meV_per_magnetic_atom": 0}]}, "ground_state": {"method": "r²SCAN+rVV10", "program": "dft", "energy_above_hull_meV_per_atom": 177}, "notes_on_the_results": {"notes": ["By their coarse meshes of k-points, the list's energies can be several meV off.", "Spins are opposed in all of the Co–Co pairs at 4.50 Å and in all at 5.29 Å. The spins form alternating (101) layers, 2.9 to 3.8 Å apart.", "No state is clearly lower than this one, of those found from 17 collinear starts. The list's distances and energies, per Co, are from rougher runs with fewer k-points, on the structure relaxed from parallel spins. With the full k-points, and relaxed only where that promised a gain, this state lies 8.7 meV per Co below parallel spins. Relaxing this order promised next to no gain, so its structure is the one to which the parallel start relaxed. The list leaves out further states, from −8.8 up."]}}